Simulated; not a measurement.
{"formula": "LiNbO3", "space_group": "R3c", "property": "point defect", "of": {"defect": "Co on Li's site"}, "method": {"name": "r²SCAN supercell at one k-point, searched from several starting structures in PBEsol, corrected for its size, and set against HSE06's band edges, with the energies of the states that are stable or nearly so from a larger supercell of 190 atoms", "program": "VASP 6.6.1, with our DFT code for the band edges and the permittivity, and pydefect 0.10.1 for the correction", "known_error": "Twenty-nine levels of Ti to Cu, nearly all in tetrahedral semiconductors, were 0.2 eV from measured ones on average, but both in gaps of over 3.5 eV were 0.8 too high; formation energies were 0.5 eV off for Schottky and Frenkel pairs, nearly all in halides, and a like calculation of neutral oxygen vacancies was 0.8 eV off; those tests had no larger supercell."}, "notes": ["Charges from +4 to 0 were calculated, in a supercell of 80 atoms whose images lie 10.3 Å apart. There, at one mean-value k-point, away from Γ, VASP relaxed 30 defect structures with PBEsol, and then, with r²SCAN, the best at each charge that the defect held. A relaxation stops, often at its first step in the second functional, once it is predicted to gain under 4 meV more in the first or 8 meV in the second, and that gain is counted. One that runs out of steps may have up to 50 meV left. The size correction (after Kumagai and Oba) uses a static permittivity of 24 to 39 by axis.", "No charge more positive than +4 was calculated, though it may reach one, so a level may be missing, and the formation energy too high. Only the nearest neighbours are listed, so longer bonds may be left out. In such a compound of Nb, HSE06's gap may be too wide as well as too narrow, and the levels' depths err with it. The edges' error also passes into the formation energies of charged states, and of those with a shallow or localised carrier.", "The remaining notes are on the crystal's structure and ground state.", "In a wide-gap oxide of Ti, V, Nb, Ta, Mo or W, the gap in r²SCAN is typically 0 to 15% below the measured edge of absorption, by our tests."], "caution": "Some of these results are doubtful; see the notes after them.", "values": {"host_band_gap_eV": 5.03, "stable_charges": [4, 3, 2, 1, 0], "further_charges_may_be_stable": true, "transition_levels": [{"charges": "+4/+3", "above_valence_band_eV": 0.96, "below_conduction_band_eV": 4.07}, {"charges": "+3/+2", "above_valence_band_eV": 1.48, "below_conduction_band_eV": 3.55}, {"charges": "+2/+1", "above_valence_band_eV": 2.71, "below_conduction_band_eV": 2.32}, {"charges": "+1/0", "above_valence_band_eV": 3.86, "below_conduction_band_eV": 1.17}], "formation_energy_with_fermi_level_at_valence_band_top_eV": {"+4": -8.43, "+3": -7.47, "+2": -5.99, "+1": -3.28, "0": 0.58}, "formation_energy_with_fermi_level_in_mid_gap_eV": -0.96, "growth_for_these_energies": {"favours_the_defect": "most", "chemical_potentials_from_elements_at_0_K_eV": {"Co": 0.0, "Li": -2.6}, "in_equilibrium_with": ["elemental Co", "solid LiNb₃O₈ from the Materials Project", "solid Co₃O₄ from the Materials Project"]}, "unpaired_electrons": {"+4": 2, "+3": 1, "+2": 0, "+1": 3, "0": 2}, "capture_of_a_carrier": {"charge_before": 3, "captures": "electron", "zero_phonon_line_eV": 3.55, "relaxation_energy_eV": 0.73, "mean_phonon_energy_meV": 75, "huang_rhys_factor": 9.6, "classical_barrier_to_nonradiative_capture_eV": 2.76, "emission_peak_if_radiative_eV": 2.83, "emission_width_at_300_K_eV": 0.58}}, "structure": {"cell": {"a": 5.137, "c": 13.885}, "sites": [["Li", "6a", 0, 0, 0], ["Nb", "6a", 0, 0, 0.2178], ["O", "18b", 0.0448, 0.3436, 0.2808]], "relaxed_in": "r²SCAN", "starting_structure": "a measured one from the Crystallography Open Database"}, "ground_state": {"method": "r²SCAN", "program": "our DFT code", "energy_above_hull_meV_per_atom": 0, "magnetic_order": "none"}, "notes_on_the_results": {"notes": ["Aligned by the mean electrostatic potential, HSE06's valence-band top lies 0.72 eV below r²SCAN's, and its conduction-band bottom 0.37 eV above r²SCAN's, whose gap is 3.94 eV with the supercell's settings. Unless it is said below, a deep level stays put while those edges move, so its depth changes by that edge's shift.", "With r²SCAN, VASP also relaxed the states that are stable or nearly so in a larger supercell, of 190 atoms whose images lie 13.7 Å apart, and corrected them likewise. That changed their energies by −0.06 eV at +4, −0.08 eV at +3, −0.08 eV at +2, −0.02 eV at +1 and 0.00 eV at 0. The results include those changes, while the structures, the relaxation that follows a capture and any other state's energy are the first cell's. Counting from the valence-band top, the first cell alone gave (+4/+3) at 0.98 eV; (+3/+2) at 1.48 eV; (+2/+1) at 2.65 eV; (+1/0) at 3.84 eV.", "At a charge of +2, it has 6 O at 1.91 to 1.95 Å, where Li had 6 O at 2.05 to 2.24 Å. At a charge of +1, with three unpaired electrons and 90% of the atoms' spin on one Co, it has 6 O at 2.01 to 2.12 Å, where Li had 6 O at 2.05 to 2.24 Å. At a charge of +3, with one unpaired electron and 77% of the atoms' spin on one Co, it has 6 O at 1.84 to 1.94 Å, where Li had 6 O at 2.05 to 2.24 Å. At a charge of +4, with two unpaired electrons and 60% of the atoms' spin on one Co, it has 6 O at 1.77 to 1.91 Å, where Li had 6 O at 2.05 to 2.24 Å. At a charge of 0, with two unpaired electrons and 84% of the atoms' spin on one Co, it has 6 O at 2.09 to 2.13 Å, where Li had 6 O at 2.05 to 2.24 Å, and lies 0.3 Å off the site.", "At a charge of +3 the defect can capture an electron from the conduction-band bottom, which frees 3.55 eV. The atoms then move, by 1.3 amu^½ Å in mass-weighted distance, and give 0.73 eV to phonons, so the emission peaks at 2.83 eV. Of that relaxation, 0.30 eV is the correction for the cell's size, mostly for the ions' polarisation beyond it. The motion and its forces are only those within the cell. By the forces that set off that motion, the phonons' mean energy is 75 meV, and so the Huang–Rhys factor is 9.6. That makes the band 0.55 eV wide at half its height in the cold, and 0.58 eV at 300 K. The two states' parabolas cross 2.8 eV up, which is the classical barrier to capture without light. Any error in HSE06's gap passes into these energies. Stiff modes rule the phonons' mean energy, so the Huang–Rhys factor is a lower bound. This isn't the light of a transition within Co's own d or f shells, which wasn't calculated. The electron is taken from its band's edge, though by this method it first traps itself in this crystal, by 0.37 eV, which would lower the zero-phonon line by as much. In our tests in GaN, this method's emission peaks were 0.15 to 0.9 eV too low.", "Where Co has a partly filled d or f shell, its levels are less sure, since r²SCAN misplaces such a shell. No run was made at a negative charge, since the search stops where PBEsol shows no level of the defect's own for more electrons, so such a state isn't ruled out.", "O₂ is taken as no richer than at 1000 K and 1 bar, and all else is at 0 K. With the Fermi level less than 3.28 eV above the valence-band top its energy is below zero, so it would form until it had pushed the Fermi level back."]}, "run_times": {"this_property": ["Our DFT code, r²SCAN single point (10 atoms, 108 k-points): 6 s on 4 vCPUs (AMD EPYC).", "Our DFT code, HSE06 single point with band energies (10 atoms, 4×4×4 k-mesh, bands at 5 k-points): 23 s on 16 vCPUs (AMD EPYC).", "Our DFT code, r²SCAN single point with band energies (10 atoms, 6×6×6 k-mesh, bands at 4 k-points): 8 s on 4 vCPUs (AMD EPYC).", "Our DFT code, r²SCAN DFPT Γ-point phonons, permittivity and Born charges with their ground state (10 atoms, 108 k-points, 108-point k-mesh for the density and further k-points of its own for the field's response): 26 s on 4 vCPUs (AMD EPYC 9R45).", "pydefect, finite-size charge corrections, 34 runs: 2 to 3 s each on 4 vCPUs, summing to 75 s.", "Its runs, timed or not, include those on the perfect crystal, and any on an element, but not those behind its hull of competing phases."]}}